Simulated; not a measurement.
{"formula": "W2MoMn3B4", "space_group": "Amm2", "property": "magnetic ground state among collinear orders", "method": {"name": "r²SCAN", "program": "dft", "known_error": "On metals of V to Ni other than oxides and halides in our tests, it told rightly whether a magnet has a net moment or is an antiferromagnet in 82 of 96, made strong magnets' net moments 14% too large on average, and gave moments to 13 of 22 that have no magnetic order. Its competing phases and elements may have used any of our builds. Put on one zero, their energies agreed within 0.13 meV per atom in nine of ten, but about one magnetic run in fifty ended in another state."}, "notes": ["The moments are spins alone, and a site's is that within a sphere whose radius is about 0.4 of its atom's shortest bond.", "A label such as Mn1 counts that element's sites, in the structure's order.", "The values with spin–orbit coupling rest on a further run, with no atom moved and the spins started along c. All the others leave it out.", "Plain r²SCAN's moments in the antiferromagnetic metals that we tested were about right where the measured ones are large, but 1 to 2 μB too high where those are about 2 μB or less. Plain r²SCAN also gives moments, small or large, to many metals that have no magnetic order."], "caution": "Some of these results are doubtful; see the notes after them.", "structure": {"cell": {"a": 3.14, "b": 8.105, "c": 8.061}, "sites": [["W", "4d", 0, 0.1771, 0], ["Mo", "2a", 0, 0, 0.3265], ["Mn", "2a", 0, 0, 0.6797], ["Mn", "4e", 0.5, 0.2464, 0.7493], ["B", "2b", 0.5, 0, 0.1134], ["B", "2b", 0.5, 0, 0.88], ["B", "4e", 0.5, 0.1108, 0.5088]], "relaxed_in": "r²SCAN", "starting_structure": "a calculated one, made by putting other elements into a structure from the Materials Project or the Crystallography Open Database and relaxing it with the learned potential PET-OMat"}, "values": {"magnetic_order": "antiferromagnetic", "kind_of_order_is_decided_in_this_method": true, "net_moment_μB_per_formula_unit": 0.0, "site_moments_μB": {"Mo": [0.06, -0.06], "Mn1": [2.44, -2.44], "Mn2": [2.32, -2.32], "B2": [0.07, -0.07]}, "with_spin_orbit": {"sizes_of_spin_moments_μB": {"Mn": {"from": 2.31, "to": 2.44}}}, "without_it_on_the_same_k_points": {"sizes_of_spin_moments_μB": {"Mn": {"from": 2.32, "to": 2.44}}}, "list_of_orders": [{"order": "parallel spins", "energy_meV_per_magnetic_atom": 0}, {"order": "the ground state's order (spins opposed in none of the Mn1–Mn2 pairs at 2.61 Å, all of the Mn2–Mn2 pairs at 4.06 Å and none at 4.10 Å)", "energy_meV_per_magnetic_atom": 1.3}, {"order": "spins opposed in none of the Mn1–Mn2 pairs at 2.61 Å, half of the Mn2–Mn2 pairs at 4.06 Å and all at 4.10 Å", "energy_meV_per_magnetic_atom": 11.9}, {"order": "spins opposed in all of the Mn1–Mn2 pairs at 2.61 Å, all of the Mn2–Mn2 pairs at 4.06 Å and none at 4.10 Å", "energy_meV_per_magnetic_atom": 99}]}, "ground_state": {"method": "r²SCAN", "program": "dft", "energy_above_hull_meV_per_atom": 18}, "notes_on_the_results": {"notes": ["By their coarse meshes of k-points, the list's energies can be several meV off.", "Spins are parallel out to 3.99 Å, and opposed in all of the Mn2–Mn2 pairs at 4.03 Å and in none at 4.11 Å. The spins form alternating (001) layers, 4.0 Å apart.", "This is the lowest state found from 18 collinear starts. The list's distances and energies, per Mn, are from rougher runs with fewer k-points, on the structure relaxed from parallel spins. With the two compared states relaxed and with the full k-points, this state lies 5.1 meV per Mn below parallel spins. The list leaves out further states, from +77 up."]}}